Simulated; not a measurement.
{"formula": "KSi2O4(OH)", "space_group": "C2/m", "property": "refractive index and optical absorption", "method": {"name": "r²SCAN by independent particles, moved to HSE06's gap, without excitons, local fields, phonons or spin–orbit coupling", "program": "dft", "known_error": "In our tests on 54 crystals with direct gaps over 1.2 eV, it missed the refractive index measured below the gap by 3% on average, while Abbe numbers were about a quarter too high, and absorption near the edge was often only half the measured."}, "notes": ["The onsets share the error of HSE06's gap. In our tests on 19 crystals other than halides to which it gave over 6 eV, HSE06 missed the measured gap, mostly an edge of absorption, by 0.65 eV on average, and was usually too narrow.", "The remaining notes are on the crystal's structure and ground state.", "The gap in r²SCAN is typically 20 to 30% too narrow, by our tests."], "values": {"refractive_index_at_long_wavelengths": 1.5, "electronic_permittivity": 2.25, "refractive_index_at_589_nm": 1.51, "refractive_index_at_589_nm_by_polarisation": {"at 54° from c": 1.49, "along b": 1.5, "at 20° from a": 1.53}, "birefringence_at_long_wavelengths": 0.035, "birefringence_at_589_nm": 0.036, "abbe_number": 82, "onset_of_direct_absorption_at_1_per_μm_eV": 7.11, "onset_above_band_gap_eV": 0.48, "onset_of_direct_absorption_at_10_per_μm_eV": 8.81, "direct_absorption_at_589_nm_per_μm": 0, "efficiency_of_an_ideal_solar_cell_0.5_μm_thick_by_direct_absorption_percent": 0.0}, "measured": ["Measured on K2Si4O9(H2O) (orthorhombic): refractive index 1.53 (at 589 nm, single value).", "Measured on K2Si4O9(H2O) (orthorhombic): refractive index 1.53 (anisotropic crystal).", "Measured on K2Si4O9(H2O) (orthorhombic): refractive index 1.53.", "Measured on KHSi2O5 (phase not stated): refractive index 1.48."], "structure": {"cell": {"a": 14.503, "b": 8.386, "c": 9.708, "beta": 123.23}, "sites": [["K", "2a", 0, 0, 0], ["K", "2c", 0, 0, 0.5], ["K", "4i", 0.3141, 0, 0.4779], ["H", "8j", 0.0856, 0.2323, 0.3026], ["Si", "8j", 0.0938, 0.3142, 0.7904], ["Si", "8j", 0.1947, 0.3152, 0.1739], ["O", "4i", 0.3179, 0, 0.7865], ["O", "4i", 0.3854, 0, 0.2354], ["O", "8j", 0.03, 0.2581, 0.3423], ["O", "8j", 0.1216, 0.2869, 0.9746], ["O", "8j", 0.1576, 0.1969, 0.2608], ["O", "8j", 0.1752, 0.2073, 0.7617]], "relaxed_in": "r²SCAN", "starting_structure": "a calculated one from the Materials Project"}, "ground_state": {"method": "r²SCAN", "program": "dft", "energy_above_hull_meV_per_atom": 0, "magnetic_order": "none"}, "notes_on_the_results": {"notes": ["Every transition is moved up by 1.15 eV, which makes the least direct gap 6.72 eV, as in HSE06. The band gap in HSE06 is 6.63 eV, and without phonons nothing is absorbed between the two.", "The transition across r²SCAN's least direct gap, at Γ, is weak: its Kane energy 2|p|²/m is 0.17 eV, as a mean over polarisations. That is summed over the 2 transitions within about 0.03 eV of the lowest. The first transition at that point whose mean Kane energy is 1 eV or more lies 1.56 eV higher.", "Direct absorption that is under 1 per μm, but can still matter in a thick piece, begins at the least direct gap of 6.72 eV.", "Some polarisation reaches 1 per μm at 6.90 eV, and at 7.92 eV all of them do, a spread of 1.02 eV. The first polarisation lies at 4° from a and the last along b, 90° apart.", "Up to 14 eV, the mean ε₂, smoothed, has a peak of 2.2 at 12.0 eV."]}, "run_times": {"this_property": ["HSE06 single point with band energies (36 atoms, 16 k-points, bands at 4 k-points): 38 s on 16 vCPUs (AMD EPYC).", "r²SCAN single point with independent-particle optics, 2 runs (36 atoms, 36 k-points): 18 s (1 k-point for the optics, 73 empty bands) and 5.1 min (114 empty bands) on 16 vCPUs (AMD EPYC).", "Together these used 96 vCPU-minutes."]}}